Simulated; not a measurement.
{"formula": "Sc2RuAl3", "space_group": "P6_3/mmc", "property": "magnetic ground state among collinear orders", "method": {"name": "r²SCAN", "program": "dft", "known_error": "On metals with no moment on V to Ni or in an f shell in our tests, it told rightly whether a magnet has a net moment or is an antiferromagnet in 4 of 7, gave moments to 7 of 18 that have no magnetic order, and made weak magnets' moments several times too large."}, "notes": ["The moments are spins alone, and a site's is that within a sphere whose radius is about 0.4 of its atom's shortest bond.", "The polarisation is averaged over about 0.1 eV."], "caution": "Some of these results are doubtful; see the notes after them.", "values": {"magnetic_order": "ferromagnetic", "kind_of_order_is_decided_in_this_method": false, "net_moment_μB_per_formula_unit": 0.43, "magnetisation_T": 0.049, "site_moments_μB": {"Sc": 0.12}, "spin_polarisation_at_fermi_level_percent": 20}, "structure": {"cell": {"a": 5.276, "c": 8.539}, "sites": [["Sc", "4f", "1/3", "2/3", 0.0549], ["Ru", "2a", 0, 0, 0], ["Al", "6h", 0.8353, 0.6706, 0.25]], "relaxed_in": "r²SCAN", "starting_structure": "a calculated one from the Materials Project"}, "ground_state": {"method": "r²SCAN", "program": "dft", "energy_above_hull_meV_per_atom": 0}, "notes_on_the_results": {"notes": ["The magnetic order is undecided, since the lowest states are too close to rank with confidence. One of them has no moments, and the values are for another. DFT often gives a metal weak moments that the real one lacks, so this one's may not be real.", "This is the lowest state found from eight collinear starts. With the full k-points, and relaxed only where that promised a gain, the best other state, which has no moments, lies 1.0 meV per Sc higher."]}}